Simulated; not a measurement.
{"property": "core-level binding energies and their shifts (XPS)", "surface": "hydroxylated monoclinic ZrO₂(-111), with 4.5 bridging OH per nm²", "species": "SiH2(NHtBu)2 (bis(tert-butylamino)silane), adsorbed whole. Its Si is bonded to 1 O of the surface; 1 of its N is bonded to 1 Zr of the surface; 2 of its H are each bonded to 1 Zr of the surface. It accepts 1 hydrogen bond. Within the slab 1 Zr–O bond opened.", "structure_from": "r²SCAN+rVV10 in our DFT code relaxed it, after a search with a learned potential. It's the lowest structure found in which the adsorbate stays whole, and its reactions, which may lead lower, weren't searched for. In that functional it lies at -1.86 eV from the clean slab and the free adsorbate.", "series": ["Core levels after adsorption of the disubstituted silanes, SiH2X2, on hydroxylated monoclinic ZrO₂(-111), with 4.5 bridging OH per nm², changing the group X", "Core levels after adsorption of SiH2(NHtBu)2 on hydroxylated crystalline oxides, changing the oxide", "Core levels after adsorption of SiH2(NHtBu)2 on monoclinic ZrO₂(-111), changing how the surface is ended"], "slab": "The slab was cut from the bulk crystal, with 3 trilayers, of which the lowest is held. Water was split on it, at places that were sought with the learned potential PET-MAD and ranked in r²SCAN+rVV10. Its back has the same ending, which is held too. Here its cell has 34 H, 78 O, 36 Zr, Si, 8 C and 2 N in all, on 1.33 nm², which makes 0.75 of the added species per nm². Every OH bridges two Zr, whereas half of those on the like face of HfO₂ are terminal, so the two differ in their sites as well as their cation.", "definition": "A binding energy is the energy that takes one electron out of that atom's core shell, with the other electrons relaxed and the nuclei held, as in the main line of an X-ray photoelectron spectrum (XPS). It counts from the clean face's vacuum level, with the substrate's own lines held where they are on the clean face, as spectra are aligned in practice. A measured spectrum counts from the sample's Fermi level, and so lies several eV lower, so it's the distances between the lines here, the substrate's included, that compare with one. A shift is this line less the other, so that a positive one is a higher binding energy. Its initial-state part is the change in the depth of the shell's Kohn–Sham level without a hole, and its final-state part is the rest, which is negative where the hole is better screened. Satellites, multiplets and vibrations are left out.", "method": "Plane-wave PAW DFT in VASP 6.6.1, in r²SCAN, HSE06 and PBEsol, all on that one structure, with a cutoff of 450 eV, real-space projectors, Gaussian smearing of 0.05 eV, the Γ point, and the Coulomb kernel cut off across the vacuum. The PAW files are H, O, Zr_sv, Si_GW, C and N_GW. Each energy is the difference of two self-consistent total energies, with and without the hole (ΔSCF). The hole is spherical and has no spin, and the rest of the core is frozen. The runs have no spin. The electron leaves the slab. Our own classical correction turns the thin slab, with a hole in every cell, into a thick solid with one hole. It treats the hole as a charge in a layered dielectric (after Komsa and Pasquarello, Phys. Rev. Lett. 110, 095505, 2013), whose permittivity is the slab's own answer to a field in r²SCAN. With a hole the bands' fillings are held, with few or no empty bands, so VASP's warnings of too few bands and of their order are expected. The energy is minimised until a step gains under 3 meV, or for at most 16 steps (twice, if those still gain over 30), in PBEsol from the ground state's orbitals, and then in each other functional from the last one's. That aims at the state which grows out of the ground state, though where the hole pulls an empty level down, electrons can drift into it. Charges are Bader's, from critic2, and count the hole's own. They're only a rough guide to a shift, since a hole makes its atom's basin swell, and the border between two atoms of one element moves easily. So a species' gain of Bader electrons overstates what the hole draws from the slab, most of all where its atom is bonded to the surface. A bond here is a distance within about 0.4 Å of the sum of two covalent radii.", "scale": "The calculation gives only differences, so each functional is made to match one measured line of each element, which no shift depends on: Si 2p3/2 at 107.1 eV in SiH4 gas (our estimate from the 107.3 eV that Ozaki et al., 2016 give for Si 2p, which we take for the doublet's centre); N 1s at 405.52 eV in NH3 gas (as given by Jana and Herbert, 2023); C 1s at 290.84 eV in CH4 gas (as given by Wang and Chong, 2025); Zr 3d5/2 at 178.8 eV from the Fermi level in zirconium (as given by the X-Ray Data Booklet), with HSE06 made to match r²SCAN on ZrCl4 gas instead; O 1s at 539.9 eV in H2O gas (as given by Ozaki et al., 2016). ", "known_errors": "Our lab check was on OH, water and small molecules on oxides, half of them on TiO₂. r²SCAN missed 14 measured shifts between two lines of one element in one sample by 0.30 eV on average, or 11% of their mean size (HSE06 by 0.31 eV and PBEsol by 0.29 eV), and by 1.1 at most, and had the right sign in 14 of the 14 of 0.2 eV or more. It missed 4 distances between lines of unlike elements by 0.34 eV on average, or 0.16% (HSE06 by 0.26 eV and PBEsol by 0.53 eV), and by 0.5 at most. That met our own marks. It had no case like this one, with such a species on this sort of substrate, so these values' errors may be larger. A transition metal's own line in a compound is less sure: r²SCAN missed 6 measured shifts of Ti, Cr, Fe and Co between gases by 0.45 eV on average, or 18% (HSE06 by 0.30 eV). The scale of Zr is set in a metallic crystal, and carries over to other materials less well. On such scales r²SCAN's binding energies of gases were off from measurements by -0.1 to +0.1 eV for Sn, -1.2 to -0.3 eV for Ti, -1.1 to -0.3 eV for Cr, +0.3 to +0.4 eV for Fe and +0.2 to +0.9 eV for Co (at most 0.3%), and no other element was tested. A distance between such a line and another element's has that error too, and shifts between like compounds should be surer. On the molecules by which we chose the PAW files, r²SCAN's shifts differed on average from those of all-electron PySCF, whose whole core relaxes, by 0.18 eV for Si (7%; 6 molecules; 0.11 eV in the final-state part alone), 0.04 eV for N (1%; 8 molecules; 0.02 eV in the final-state part alone), 0.05 eV for C (1%; 10 molecules; 0.03 eV in the final-state part alone), 0.05 eV for Zr (2%; 4 molecules; 0.05 eV in the final-state part alone) and 0.03 eV for O (2%; 8 molecules; 0.05 eV in the final-state part alone). In tests on a few insulators and semiconductors, a line moved by 0.03 eV on average and 0.16 at most with the holes twice as far apart, at the same coverage (21 holes, in PBEsol); by 0.03 eV on average and 0.10 at most with a thicker slab (9 holes, in PBEsol); by 0.01 eV on average and 0.08 at most with a finer k-mesh (15 holes, in PBEsol); by 0.03 eV on average and 0.13 at most with a cutoff of 600 eV and exact projectors (9 holes, in r²SCAN). Between our thin slabs of one compound, the distance of the substrate's own lines from each other varies by up to about 0.4 eV (0.7 in SrTiO₃). No shift of a surface species from a free molecule was checked against measurements, and such a one also has the error of the face's vacuum level. The lines are for this coverage, and include the field of the species in the other cells. In three PBEsol tests outside metals, a quarter of the coverage moved a line by 0.14 to 0.37 eV, or 14 to 27% of the species' change to the vacuum level. A line also depends on its structure: bonds 0.02 Å shorter moved one molecule's Hf 4f by 0.22 eV.", "not_calculated": "The lines of 1 further sort of atom in or beside the species.", "substrate": {"about": "Its own lines are of a hole on one atom near the clean slab's middle, which is only 5 Å under its outermost atoms, moved by their initial-state shifts to the mean of that element's atoms there.", "binding_energy_eV": {"Zr 3d5/2": {"r²SCAN": 186.1, "HSE06": 186.12, "PBEsol": 185.78}, "O 1s": {"r²SCAN": 534.66, "HSE06": 534.63, "PBEsol": 534.83}}, "standard_deviation_of_those_atoms'_levels_in_r²SCAN_eV": {"Zr": 0.05, "O": 0.22}, "electronic_permittivity_in_the_slab's_middle_in_r²SCAN": 4.9, "change_of_the_vacuum_level_from_the_clean_face's_in_r²SCAN_eV": -0.31}, "lines": [{"line": "Si 2p3/2", "atom": "Si1", "which_is": "Si in SiH2(NHtBu)2, bonded to 2 H and 2 N, and to O of the surface", "atoms_like_it_with_itself": 1, "bond_lengths_ang": {"H": [1.59, 1.62], "N": [1.75, 1.79], "surface O": [1.71]}, "height_over_the_clean_face's_outermost_heavy_atom_ang": 0.6, "binding_energy_eV": {"r²SCAN": 105.89, "HSE06": 105.97, "PBEsol": 105.78}, "shifts": [{"from": "free SiH2(NHtBu)2's Si bonded to 2 H and 2 N", "eV": {"r²SCAN": -0.38, "HSE06": -0.34, "PBEsol": -0.44}, "initial-state_part_in_r²SCAN_eV": 1.16, "final-state_part_in_r²SCAN_eV": -1.54}], "in_r²SCAN": {"bader_charge_without_and_with_the_hole_e": [2.99, 2.62], "species'_gain_of_bader_electrons_with_the_hole": 0.33, "correction_for_the_hole's_images_already_included_eV": 2.6}}, {"line": "N 1s", "atom": "N2", "which_is": "N in SiH2(NHtBu)2, bonded to H, C and Si, and to Zr of the surface", "atoms_like_it_with_itself": 1, "bond_lengths_ang": {"H": [1.02], "C": [1.51], "Si": [1.79], "surface Zr": [2.51]}, "height_over_the_clean_face's_outermost_heavy_atom_ang": 0.8, "binding_energy_eV": {"r²SCAN": 402.99, "HSE06": 403.06, "PBEsol": 403.09}, "shifts": [{"from": "free SiH2(NHtBu)2's N bonded to H, C and Si", "eV": {"r²SCAN": -0.55, "HSE06": -0.48, "PBEsol": -0.56}, "initial-state_part_in_r²SCAN_eV": 0.92, "final-state_part_in_r²SCAN_eV": -1.47}], "in_r²SCAN": {"bader_charge_without_and_with_the_hole_e": [-1.57, -1.39], "species'_gain_of_bader_electrons_with_the_hole": 0.21, "correction_for_the_hole's_images_already_included_eV": 2.63}}, {"line": "C 1s", "atom": "C3", "which_is": "C in SiH2(NHtBu)2, bonded to N and 3 C", "atoms_like_it_with_itself": 2, "bond_lengths_ang": {"N": [1.49], "C": [1.53, 1.53, 1.53]}, "height_over_the_clean_face's_outermost_heavy_atom_ang": 2.6, "binding_energy_eV": {"r²SCAN": 290.62, "HSE06": 290.69, "PBEsol": 290.73}, "shifts": [{"from": "free SiH2(NHtBu)2's C bonded to N and 3 C", "eV": {"r²SCAN": -0.79, "HSE06": -0.78, "PBEsol": -0.78}, "initial-state_part_in_r²SCAN_eV": 0.25, "final-state_part_in_r²SCAN_eV": -1.04}], "in_r²SCAN": {"bader_charge_without_and_with_the_hole_e": [0.41, -0.7], "species'_gain_of_bader_electrons_with_the_hole": 0.14, "range_of_the_like_atoms'_initial-state_shifts_from_this_one_eV": [0.0, 0.16], "correction_for_the_hole's_images_already_included_eV": 2.87}}, {"line": "N 1s", "atom": "N4", "which_is": "N in SiH2(NHtBu)2, bonded to H, C and Si", "atoms_like_it_with_itself": 1, "bond_lengths_ang": {"H": [1.01], "C": [1.49], "Si": [1.75]}, "hydrogen_bonds": ["accepted from O, 1.97 Å from the H"], "height_over_the_clean_face's_outermost_heavy_atom_ang": 1.8, "binding_energy_eV": {"r²SCAN": 402.81, "HSE06": 402.85, "PBEsol": 402.94}, "shifts": [{"from": "free SiH2(NHtBu)2's N bonded to H, C and Si", "eV": {"r²SCAN": -0.76, "HSE06": -0.72, "PBEsol": -0.73}, "initial-state_part_in_r²SCAN_eV": 0.59, "final-state_part_in_r²SCAN_eV": -1.35}], "in_r²SCAN": {"bader_charge_without_and_with_the_hole_e": [-1.55, -1.35], "species'_gain_of_bader_electrons_with_the_hole": 0.2, "correction_for_the_hole's_images_already_included_eV": 2.74}}, {"line": "C 1s", "atom": "C5", "which_is": "C in SiH2(NHtBu)2, bonded to 3 H and C", "atoms_like_it_with_itself": 6, "bond_lengths_ang": {"H": [1.09, 1.09, 1.09], "C": [1.53]}, "height_over_the_clean_face's_outermost_heavy_atom_ang": 2.3, "binding_energy_eV": {"r²SCAN": 289.33, "HSE06": 289.35, "PBEsol": 289.34}, "shifts": [{"from": "free SiH2(NHtBu)2's C bonded to 3 H and C", "eV": {"r²SCAN": -0.83, "HSE06": -0.82, "PBEsol": -0.84}, "initial-state_part_in_r²SCAN_eV": 0.17, "final-state_part_in_r²SCAN_eV": -1.0}], "in_r²SCAN": {"bader_charge_without_and_with_the_hole_e": [0.01, -1.09], "species'_gain_of_bader_electrons_with_the_hole": 0.12, "range_of_the_like_atoms'_initial-state_shifts_from_this_one_eV": [-0.24, 0.22], "correction_for_the_hole's_images_already_included_eV": 2.81}}, {"line": "Zr 3d5/2", "atom": "Zr6", "which_is": "surface Zr bonded to 6 O, and to N of the species", "atoms_like_it_with_itself": 1, "bond_lengths_ang": {"O": [2.01, 2.05, 2.07, 2.11, 2.27, 2.46], "species N": [2.51]}, "height_over_the_clean_face's_outermost_heavy_atom_ang": -1.6, "binding_energy_eV": {"r²SCAN": 185.91, "HSE06": 185.94, "PBEsol": 185.61}, "shifts": [{"from": "the substrate's own line", "eV": {"r²SCAN": -0.19, "HSE06": -0.19, "PBEsol": -0.17}, "initial-state_part_in_r²SCAN_eV": -0.23, "final-state_part_in_r²SCAN_eV": 0.04}], "in_r²SCAN": {"bader_charge_without_and_with_the_hole_e": [2.63, 2.67], "correction_for_the_hole's_images_already_included_eV": 2.38}}, {"line": "O 1s", "atom": "O7", "which_is": "surface O bonded to 3 Zr, and to Si of the species", "atoms_like_it_with_itself": 1, "bond_lengths_ang": {"Zr": [2.18, 2.32, 2.46], "species Si": [1.71]}, "height_over_the_clean_face's_outermost_heavy_atom_ang": -1.1, "binding_energy_eV": {"r²SCAN": 535.29, "HSE06": 535.29, "PBEsol": 535.4}, "shifts": [{"from": "the substrate's own line", "eV": {"r²SCAN": 0.63, "HSE06": 0.66, "PBEsol": 0.57}, "initial-state_part_in_r²SCAN_eV": 0.28, "final-state_part_in_r²SCAN_eV": 0.35}], "in_r²SCAN": {"bader_charge_without_and_with_the_hole_e": [-1.51, -0.92], "correction_for_the_hole's_images_already_included_eV": 2.45}}, {"line": "Zr 3d5/2", "atom": "Zr8", "which_is": "surface Zr bonded to 6 O and H", "atoms_like_it_with_itself": 1, "bond_lengths_ang": {"O": [2.06, 2.1, 2.12, 2.16, 2.17, 2.18], "H": [2.14]}, "height_over_the_clean_face's_outermost_heavy_atom_ang": -1.8, "binding_energy_eV": {"r²SCAN": 186.15, "HSE06": 186.18, "PBEsol": 185.83}, "shifts": [{"from": "the substrate's own line", "eV": {"r²SCAN": 0.05, "HSE06": 0.05, "PBEsol": 0.04}, "initial-state_part_in_r²SCAN_eV": 0.04, "final-state_part_in_r²SCAN_eV": 0.01}], "in_r²SCAN": {"bader_charge_without_and_with_the_hole_e": [2.6, 2.63], "correction_for_the_hole's_images_already_included_eV": 2.38}}, {"line": "Zr 3d5/2", "atom": "Zr9", "which_is": "surface Zr bonded to 7 O and H", "atoms_like_it_with_itself": 1, "bond_lengths_ang": {"O": "2.10 to 2.36", "H": [2.26]}, "height_over_the_clean_face's_outermost_heavy_atom_ang": -1.2, "binding_energy_eV": {"r²SCAN": 186.44, "HSE06": 186.47, "PBEsol": 186.08}, "shifts": [{"from": "the substrate's own line", "eV": {"r²SCAN": 0.34, "HSE06": 0.35, "PBEsol": 0.3}, "initial-state_part_in_r²SCAN_eV": 0.34, "final-state_part_in_r²SCAN_eV": 0.0}], "in_r²SCAN": {"bader_charge_without_and_with_the_hole_e": [2.67, 2.69], "correction_for_the_hole's_images_already_included_eV": 2.4}}], "agreement_of_the_functionals": {"shifts_whose_sign_they_agree_on": 8, "shifts_whose_sign_they_disagree_on": 0, "other_shifts_within_0.1_eV_of_zero_in_one_or_more": 1, "their_mean_span": "0.05 eV, or 9% of the shifts' mean size"}, "clean_face's_top_atoms'_binding_energies_in_r²SCAN_eV": ["O bonded to H and 2 Zr, 0.0 Å deep: 535.68", "O bonded to H and 2 Zr, 0.3 Å deep: 536.22", "Zr bonded to 7 O, 1.2 Å deep: 186.55", "O bonded to 3 Zr, 1.2 Å deep: 534.07", "Zr bonded to 6 O, 1.7 Å deep: 185.88", "O bonded to 4 Zr, 2.6 Å deep: 534.58", "Zr bonded to 7 O, 2.0 Å deep: 186.24", "O bonded to 3 Zr, 1.8 Å deep: 534.34", "O bonded to 3 Zr, 2.8 Å deep: 534.17"], "structure": {"about": "In Å, with z along the outward normal. The atoms with lines are numbered, and the rest of the species and the slab's nearest atoms follow.", "cell_ang": [[11.97, 0.0, 0.0], [-4.981, 11.115, 0.0], [0.0, 0.0, 25.0]], "atoms": ["Si1 0.00 0.00 0.00", "N2 -0.78 1.59 0.24", "C3 2.00 -1.01 1.98", "N4 0.73 -1.05 1.19", "C5 -1.49 3.43 1.70", "Zr6 -1.51 1.76 -2.16", "O7 -0.15 -0.24 -1.68", "Zr8 1.76 0.47 -2.43", "Zr9 -1.82 -1.85 -1.77", "H -1.33 -0.86 0.20", "H 1.45 0.65 -0.32", "C -3.16 1.74 0.95", "C -1.71 1.95 1.38", "C -1.44 1.12 2.63", "H -3.83 2.01 1.77", "H -3.41 2.37 0.10", "H -3.32 0.70 0.68", "H -0.41 1.24 2.96", "H -2.10 1.44 3.43", "H -1.63 0.06 2.45", "H -2.14 3.73 2.52", "H -1.72 4.04 0.84", "H -0.45 3.60 2.01", "H -0.07 2.32 0.19", "C 3.19 -1.40 1.11", "C 2.26 0.37 2.58", "C 1.84 -2.04 3.09", "H 3.00 -2.36 0.61", "H 3.40 -0.63 0.37", "H 4.08 -1.51 1.74", "H 2.28 1.13 1.81", "H 1.49 0.62 3.32", "H 3.23 0.38 3.09", "H 1.68 -3.04 2.68", "H 0.99 -1.79 3.73", "H 2.73 -2.07 3.72", "H 0.01 -1.53 1.72", "H 0.43 -2.45 -0.16", "O -1.91 3.70 -1.84", "O -1.47 1.32 -4.16", "O 3.66 0.01 -1.77", "O -2.68 0.12 -1.66", "O -0.66 -2.46 -3.41", "O 2.03 -1.54 -2.99", "O 0.54 2.24 -2.30", "O -2.61 -3.81 -1.76", "O 2.92 2.09 -3.14", "O 1.24 0.41 -4.54", "O -3.43 -1.71 -3.24", "O -0.03 -2.91 -0.90", "O -3.60 2.18 -2.94", "H 6.45 1.04 -0.03", "O -3.86 -2.14 -0.61", "O -3.16 5.32 -0.65", "O 2.89 -3.51 -1.55", "H -4.33 -1.40 -0.23", "H 3.92 2.72 0.56", "O 0.59 4.69 -0.87", "O 4.35 1.93 0.23", "O 6.43 0.93 -0.98", "H -3.65 6.06 -0.25"]}, "run_times": ["the ground state of a slab in VASP, in PBEsol and then r²SCAN and then HSE06, with its answer to a field (159 atoms): 3,151 s on 16 vCPUs (Intel Xeon).", "a core hole of a slab in VASP, in PBEsol and then r²SCAN and then HSE06, 9 runs (159 atoms): 1,870 to 3,418 s each on 16 vCPUs (AMD EPYC, Intel Xeon)."]}